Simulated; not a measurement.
{"material": "amorphous SiO₂/largely crystalline HfO₂ with an oxide layer of 75% Dy and 25% Sr", "family": "dipole layers between amorphous silica and largely crystalline hafnia", "design": {"dopant": "Dy", "codopant": "Sr", "share": 25}, "added_cations_1e14_per_cm2": {"Dy": 5.44, "Sr": 1.81}, "method": "Learned potentials made this structure. NEP89 quenched the two films, and PET-MAD relaxed them, and then, with every mass set to 25 u, melted the middle of the stack at 5000 K, held it at 3200 K for 4.5 ps, cooled it to 1400 K in 9 ps and then to 100 K, and relaxed it. r²SCAN in our DFT code at 500 eV (PAW, Γ point, dipole correction) then relaxed it for up to 12 steps, towards 0.12 eV/Å. Atoms tagged 0 stayed where the potentials put them, and those tagged 2 moved as one body. The undoped stacks' and crystalline oxides' values were calculated beforehand in our DFT code, with the same PAW files. A threshold shift is the vacuum step of a blank, which is the same stack with a layer of HfO₂, less this stack's. The learned potential is poor for open 4f shells, so it melted Y in place of Dy, and only the DFT relaxation tells the two apart. There Dy is trivalent, with its 4f electrons held in the core, so their levels are left out of the gap.", "check_against_measurements": "This method missed its check: for six elements, differences between mean shifts were 0.32 V off, where 0.25 was allowed and predicting no change gives 0.44. That supports a large change's direction, and not its size. The other quantities are unchecked. Measured with Dy alone, in other stacks: about −0.25 V from a 1 nm cap, of which an unknown share reached the interface (Van Elshocht et al., Journal of Vacuum Science and Technology B 27, 209, 2009). Measured with Sr alone, in other stacks: the most negative of five caps of unknown dose (Kirsch et al., Applied Physics Letters, 2008), whose shifts were 0.25 to 0.6 V in size (Sivasubramani et al., VLSI Symposium 2007).", "limits": "There is no silicon channel, gate metal or fixed charge, and the layer was put at the interface by hand. The potentials have no explicit long-range electrostatics. PET-MAD's energies favour large dipoles more than r²SCAN's do, so it probably exaggerates differences between layers. The slab's free faces can set its gap. The melt's height is fixed by an assumed volume for each oxide, which the added thickness mostly repeats.", "note": "This is one small glass. Its step scatters from glass to glass by 0.6 to 1.2 V, depending on the layer, so only the mean of many is a prediction. A state's shares are as our DFT code divides it among the atoms, and another division would give other shares.", "caution": "Some of these results are doubtful; see the notes after them.", "zero_of_the_shifts": "The blank only adds HfO₂ to HfO₂, which should shift nothing, yet its vacuum step lies 0.26 ± 0.05 V from that of the stack with no layer, for an unknown cause. So the zero of these shifts is unsure by about that much, and those from the blank were mostly more negative than the measured ones.", "threshold_shift_of_all_cells_V": {"mean": -0.654, "standard_error": 0.077, "cells": 128, "mean_from_the_stack_with_no_layer": -0.39}, "r2SCAN": {"vacuum_step_hafnia_less_silica_eV": 0.763, "slab_gap_eV": 3.429, "highest_filled_state_shares": {"O": 0.95, "Si": 0.0, "Hf": 0.05, "Sr": 0.0, "Dy": 0.0}, "lowest_empty_state_shares": {"O": 0.66, "Si": 0.22, "Hf": 0.0, "Sr": 0.11, "Dy": 0.0}, "threshold_shift_V": -2.423, "largest_force_left_eV_per_angstrom": 0.109, "dopants": {"Dy": {"effective_coordination_number": 5.72, "oxygen_bond_angstrom": 2.291, "share_of_its_oxygens_on_Si": 0.5, "share_of_its_oxygens_on_Hf": 0.57}, "Sr": {"effective_coordination_number": 6.47, "oxygen_bond_angstrom": 2.591, "share_of_its_oxygens_on_Si": 0.53, "share_of_its_oxygens_on_Hf": 0.47}}, "Si_O_Si_bridges": 42, "oxygens_on_one_Si": 12, "O_O_bonds": 0}, "structure_from_the_learned_potentials": {"cell_angstrom": [10.5, 10.5, 29.0], "elements": "O O O O O O Si O O O O Si O Si O O O O O O Si Si O O O Si O O Si Si O O Si O O O Si Si O O O Si O Si O Si O O O O O Si Si Si O O Si Si O Si O Si O Si O O O Si O O O Si O Hf Hf O O Hf O Hf Hf O O Hf O O Hf O O O O O Hf Hf Hf O O O O O O Hf O Hf O O O Hf O Hf O Hf Hf Hf O O Hf O O O O O O Hf O O O O O O O O Hf O O O Hf Hf O O Hf Hf O O Sr Sr O Dy O Dy O O O O Dy O O Dy O O Dy Dy O", "tags": "0111001010010010101010111001010000101100101101000110011100100100110111011222112211222222211111112221222212221112211111212111122211211221212221111111111111111111111", "positions_angstrom": [[5.513, 0.102, 5.587], [9.781, 0.639, 9.874], [8.428, 7.832, 11.713], [4.688, 8.277, 10.649], [1.048, 9.253, 6.35], [4.401, 6.578, 8.475], [4.293, 3.767, 9.694], [0.268, 1.223, 5.546], [8.347, 0.371, 12.17], [9.171, 1.807, 7.532], [7.974, 6.078, 5.418], [4.774, 2.166, 12.229], [6.774, 4.021, 6.396], [9.333, 6.546, 8.159], [10.177, 9.149, 13.334], [2.059, 8.61, 8.664], [0.021, 6.522, 12.773], [5.366, 3.629, 8.478], [9.233, 6.549, 9.737], [2.837, 3.448, 9.037], [5.364, 7.517, 9.41], [8.251, 4.642, 6.196], [4.036, 5.091, 10.666], [6.71, 6.788, 9.967], [4.089, 3.185, 13.244], [6.03, 10.327, 8.601], [4.247, 4.987, 6.433], [6.568, 0.134, 10.121], [10.263, 1.562, 8.684], [1.74, 8.531, 10.276], [8.074, 7.434, 7.605], [4.642, 2.486, 6.179], [9.298, 1.867, 5.912], [9.106, 3.44, 5.474], [1.85, 0.431, 13.424], [2.879, 0.58, 6.086], [6.817, 0.242, 11.81], [2.644, 5.695, 11.314], [4.71, 0.629, 8.06], [7.489, 8.835, 5.491], [6.318, 1.65, 12.539], [4.408, 0.924, 6.47], [2.357, 7.155, 10.76], [2.938, 10.193, 12.515], [7.22, 0.104, 7.547], [2.087, 6.059, 14.415], [5.75, 8.758, 8.364], [9.016, 5.047, 7.586], [2.831, 7.26, 6.53], [1.681, 2.222, 11.324], [0.171, 8.526, 10.807], [1.318, 0.357, 6.466], [1.547, 7.996, 7.257], [1.555, 3.283, 10.12], [1.132, 4.715, 14.693], [1.431, 4.735, 10.866], [7.268, 7.373, 6.171], [4.265, 6.544, 6.853], [6.154, 9.44, 12.456], [5.257, 3.793, 6.865], [1.049, 0.831, 8.003], [5.028, 8.282, 12.274], [5.643, 7.14, 6.211], [7.098, 10.354, 5.936], [4.889, 2.694, 10.719], [2.218, 9.857, 11.06], [0.276, 7.023, 7.539], [9.995, 7.937, 12.308], [2.8, 5.79, 12.929], [0.247, 3.015, 9.217], [8.124, 0.929, 5.274], [8.025, 6.424, 10.923], [5.656, 4.352, 20.128], [0.496, 1.728, 23.296], [0.496, 6.983, 23.294], [5.749, 2.881, 23.717], [2.884, 10.033, 17.587], [7.545, 4.618, 19.418], [9.25, 8.133, 23.718], [9.247, 9.568, 22.19], [7.513, 6.889, 16.571], [9.398, 4.222, 20.106], [2.241, 8.131, 23.72], [7.496, 6.984, 23.299], [7.496, 0.479, 21.709], [3.995, 0.479, 21.707], [2.246, 4.317, 22.197], [5.747, 8.132, 23.726], [9.247, 5.69, 23.667], [3.952, 7.276, 19.178], [4.889, 0.768, 15.865], [9.144, 3.175, 15.438], [4.303, 6.827, 16.927], [2.079, 4.196, 16.743], [6.75, 1.0, 19.589], [5.856, 6.528, 15.526], [7.5, 3.205, 21.902], [3.996, 5.73, 21.712], [0.499, 5.722, 21.714], [5.228, 8.627, 17.292], [0.498, 3.196, 21.905], [3.996, 6.981, 23.298], [5.743, 0.441, 23.664], [2.245, 9.566, 22.189], [2.384, 2.422, 15.773], [0.496, 8.446, 21.896], [2.249, 5.688, 23.668], [5.748, 4.321, 22.193], [5.499, 6.854, 12.711], [4.054, 9.249, 19.176], [7.69, 0.926, 15.509], [5.746, 9.569, 22.194], [9.25, 4.319, 22.196], [6.395, 10.244, 16.641], [7.858, 8.773, 16.246], [2.55, 5.895, 17.762], [3.572, 1.472, 17.198], [5.812, 9.682, 20.134], [2.244, 2.878, 23.725], [0.263, 8.417, 17.941], [3.997, 3.204, 21.908], [3.664, 8.828, 13.006], [2.172, 4.339, 20.086], [3.938, 5.19, 19.38], [9.015, 6.497, 15.413], [9.245, 0.438, 23.662], [3.997, 8.452, 21.909], [0.496, 0.472, 21.71], [2.08, 1.631, 18.795], [7.696, 0.167, 18.169], [7.495, 5.731, 21.714], [5.444, 5.631, 17.909], [8.116, 2.189, 14.046], [9.247, 2.88, 23.722], [5.744, 5.69, 23.667], [0.11, 0.215, 16.614], [7.497, 1.735, 23.292], [0.714, 2.794, 19.612], [7.495, 8.453, 21.908], [2.245, 0.436, 23.661], [3.995, 1.731, 23.293], [0.978, 10.233, 18.433], [2.239, 9.495, 20.037], [7.123, 3.907, 13.977], [0.332, 6.33, 19.176], [8.624, 9.177, 9.563], [10.071, 1.209, 19.148], [5.298, 5.125, 13.905], [3.656, 3.53, 17.802], [1.8, 2.671, 13.679], [0.462, 3.76, 17.862], [3.414, 5.552, 15.342], [4.088, 0.728, 12.134], [5.129, 0.87, 18.455], [0.015, 0.58, 11.996], [8.096, 5.186, 11.855], [10.009, 2.39, 13.151], [10.289, 8.668, 15.733], [1.571, 7.42, 15.031], [8.226, 6.07, 18.281], [9.133, 1.798, 17.128], [9.307, 4.999, 13.884], [7.487, 2.767, 18.708]]}, "structure_after_r2SCAN": {"cell_angstrom": [10.5, 10.5, 29.0], "elements": "O O O O O O Si O O O O Si O Si O O O O O O Si Si O O O Si O O Si Si O O Si O O O Si Si O O O Si O Si O Si O O O O O Si Si Si O O Si Si O Si O Si O Si O O O Si O O O Si O Hf Hf O O Hf O Hf Hf O O Hf O O Hf O O O O O Hf Hf Hf O O O O O O Hf O Hf O O O Hf O Hf O Hf Hf Hf O O Hf O O O O O O Hf O O O O O O O O Hf O O O Hf Hf O O Hf Hf O O Sr Sr O Dy O Dy O O O O Dy O O Dy O O Dy Dy O", "tags": "0111001010010010101010111001010000101100101101000110011100100100110111011222112211222222211111112221222212221112211111212111122211211221212221111111111111111111111", "positions_angstrom": [[5.513, 0.102, 5.587], [9.767, 0.596, 9.829], [8.436, 7.782, 11.681], [4.661, 8.225, 10.651], [1.048, 9.253, 6.35], [4.401, 6.578, 8.475], [4.305, 3.704, 9.69], [0.268, 1.223, 5.546], [8.383, 0.336, 12.14], [9.171, 1.807, 7.532], [7.974, 6.078, 5.418], [4.777, 2.064, 12.169], [6.774, 4.021, 6.396], [9.333, 6.546, 8.159], [10.221, 9.046, 13.263], [2.059, 8.61, 8.664], [0.059, 6.423, 12.623], [5.366, 3.629, 8.478], [9.23, 6.511, 9.728], [2.837, 3.448, 9.037], [5.363, 7.512, 9.403], [8.251, 4.642, 6.196], [4.108, 5.026, 10.654], [6.722, 6.788, 9.913], [4.1, 3.144, 13.118], [6.03, 10.327, 8.601], [4.247, 4.987, 6.433], [6.583, 0.113, 10.108], [10.263, 1.562, 8.684], [1.753, 8.408, 10.259], [8.074, 7.434, 7.605], [4.642, 2.486, 6.179], [9.298, 1.867, 5.912], [9.106, 3.44, 5.474], [1.879, 0.313, 13.408], [2.879, 0.58, 6.086], [6.85, 0.2, 11.792], [2.7, 5.595, 11.299], [4.71, 0.629, 8.06], [7.489, 8.835, 5.491], [6.332, 1.604, 12.479], [4.408, 0.924, 6.47], [2.282, 6.939, 10.55], [2.995, 10.062, 12.559], [7.22, 0.104, 7.547], [2.204, 5.964, 14.341], [5.75, 8.758, 8.364], [9.016, 5.047, 7.586], [2.831, 7.26, 6.53], [1.752, 1.95, 11.175], [0.174, 8.473, 10.742], [1.318, 0.357, 6.466], [1.547, 7.996, 7.257], [1.598, 3.146, 10.128], [1.263, 4.608, 14.534], [1.549, 4.478, 11.088], [7.268, 7.373, 6.171], [4.265, 6.544, 6.853], [6.222, 9.377, 12.412], [5.257, 3.793, 6.865], [1.049, 0.831, 8.003], [5.103, 8.209, 12.259], [5.643, 7.14, 6.211], [7.098, 10.354, 5.936], [4.861, 2.55, 10.637], [2.286, 9.648, 11.122], [0.276, 7.023, 7.539], [10.015, 7.846, 12.239], [2.94, 5.88, 12.859], [0.256, 3.006, 9.236], [8.124, 0.929, 5.274], [8.001, 6.385, 10.901], [5.879, 4.117, 19.85], [0.725, 1.475, 23.014], [0.726, 6.73, 23.012], [5.978, 2.628, 23.436], [3.093, 9.868, 17.357], [7.763, 4.445, 19.174], [9.479, 7.879, 23.437], [9.476, 9.315, 21.908], [7.584, 6.775, 16.451], [9.619, 4.01, 19.832], [2.47, 7.877, 23.438], [7.725, 6.731, 23.017], [7.725, 0.226, 21.428], [4.224, 0.225, 21.426], [2.475, 4.064, 21.916], [5.976, 7.879, 23.445], [9.476, 5.437, 23.386], [4.186, 7.113, 18.93], [5.058, 0.595, 15.576], [9.321, 3.058, 15.244], [4.457, 6.704, 16.757], [2.295, 4.019, 16.573], [7.004, 0.826, 19.355], [5.968, 6.438, 15.317], [7.729, 2.952, 21.621], [4.225, 5.477, 21.43], [0.728, 5.468, 21.433], [5.427, 8.483, 17.082], [0.727, 2.942, 21.623], [4.225, 6.728, 23.017], [5.972, 0.188, 23.382], [2.474, 9.313, 21.907], [2.551, 2.275, 15.566], [0.725, 8.192, 21.614], [2.478, 5.435, 23.387], [5.977, 4.068, 21.911], [5.665, 6.787, 12.579], [4.277, 9.096, 18.941], [7.871, 0.81, 15.347], [5.975, 9.316, 21.913], [9.479, 4.066, 21.915], [6.564, 10.129, 16.454], [8.011, 8.64, 16.072], [2.743, 5.713, 17.611], [3.779, 1.295, 16.943], [6.054, 9.499, 19.855], [2.473, 2.624, 23.444], [0.398, 8.28, 17.788], [4.226, 2.951, 21.626], [3.773, 8.728, 13.063], [2.414, 4.107, 19.818], [4.17, 4.996, 19.159], [9.065, 6.355, 15.271], [9.474, 0.185, 23.381], [4.226, 8.199, 21.628], [0.725, 0.218, 21.429], [2.287, 1.469, 18.536], [7.949, -0.001, 17.955], [7.724, 5.478, 21.433], [5.687, 5.503, 17.663], [8.234, 2.082, 13.904], [9.476, 2.627, 23.441], [5.974, 5.437, 23.385], [0.301, 0.064, 16.42], [7.726, 1.482, 23.01], [0.913, 2.628, 19.369], [7.724, 8.199, 21.626], [2.474, 0.183, 23.379], [4.224, 1.478, 23.012], [1.185, 10.082, 18.232], [2.447, 9.276, 19.778], [7.23, 3.8, 13.893], [0.535, 6.184, 18.969], [8.604, 9.142, 9.569], [10.283, 1.035, 18.95], [5.441, 5.031, 13.754], [3.904, 3.358, 17.567], [1.833, 2.574, 13.541], [0.638, 3.558, 17.608], [3.542, 5.422, 15.206], [4.112, 0.617, 12.12], [5.396, 0.691, 18.146], [0.089, 0.431, 11.93], [8.059, 5.12, 11.791], [10.113, 2.289, 12.964], [10.354, 8.544, 15.629], [1.651, 7.296, 14.968], [8.438, 5.938, 18.095], [9.344, 1.656, 16.941], [9.388, 4.882, 13.778], [7.717, 2.591, 18.447]]}, "notes_on_the_results": {"known_limit": "Where our DFT code holds a lanthanide's 4f shell in the core, it uses pslibrary's PAW files with an added f projector. That projector was set by agreement with VASP, so a repeat in VASP isn't wholly independent. "}, "run_times": ["melt and quench of 2 cells with the learned potential PET-MAD, 64 runs (163 atoms): 3,008 to 5,317 s each on 4 vCPUs (AMD EPYC, Intel Xeon).", "r²SCAN relaxation in our DFT code, 128 runs (163 atoms): 132 to 800 s each on 16 vCPUs (AMD EPYC, Intel Xeon).", "HSE06 single point in our DFT code, 4 runs (163 atoms): 485 to 1,202 s each on 16 vCPUs (AMD EPYC, Intel Xeon)."]}